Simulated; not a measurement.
{"formula": "AgAuZn2", "space_group": "P4/mmm", "property": "relaxed structure and formation energy", "method": {"name": "r²SCAN", "program": "dft", "known_error": "On alloys and other crystals with few anions or none in our tests, it missed measured formation enthalpies by 0.05 eV per atom and volumes by 1.5% on average. Its competing phases and elements may have used any of our builds. Put on one zero, their energies agreed within 0.13 meV per atom in nine of ten, but about one magnetic run in fifty ended in another state."}, "notes": ["The values with spin–orbit coupling rest on a further run, with no atom moved. All the others leave it out.", "The hull is built from a list of measured and predicted phases of these elements, in the same method. Most of those were relaxed by a learned potential and then loosely by DFT, which in a few left the potential's cell as it was.", "In our tests the cohesive energies of 22 transition metals missed by 0.4 eV per atom on average, and a compound carries its elements' errors in proportion.", "The states at the Fermi level are averaged over about 0.1 eV.", "The formation energy is relative to fcc Ag, fcc Au and hcp Zn."], "values": {"formation_energy_eV_per_atom": -0.139, "energy_above_hull_meV_per_atom": 19, "cohesive_energy_eV_per_atom": 2.45, "band_gap_eV": 0.0, "states_at_fermi_level_per_eV_per_atom": 0.23, "unenhanced_sommerfeld_coefficient_mJ_per_K2_per_mol_of_atoms": 0.55, "density_g_per_cm3": 11.63, "volume_Å3_per_atom": 15.55, "magnetic_order": "none", "formation_energy_with_spin_orbit_eV_per_atom": -0.145, "band_gap_with_spin_orbit_eV": 0.0, "states_at_fermi_level_with_spin_orbit_per_eV_per_atom": 0.24, "dimensions_of_bonding": 3, "is_polar": false, "nearest_neighbours_Å": {"Ag–Zn": 2.73, "Au–Zn": 2.73}, "neighbours": {"Ag": "8 Zn at 2.73 Å and 4 Au at 3.03 Å", "Au": "8 Zn at 2.73 Å and 4 Ag at 3.03 Å", "Zn": "4 Ag at 2.73 Å, 4 Au at 2.73 Å and 4 Zn at 3.03 Å"}, "shortest_distances_of_other_pairs_Å": {"Ag–Ag": 3.38, "Au–Au": 3.38}, "lowest_mixture_of_other_formulas": [{"formula": "AgAuZn", "space_group": "P6_3/mmc", "share_of_atoms": 0.45, "formation_energy_eV_per_atom": -0.169, "structure_is_by_analogy": true}, {"formula": "AuZn3", "space_group": "Pm-3n", "share_of_atoms": 0.4, "formation_energy_eV_per_atom": -0.18, "structure_is_from": "the Materials Project"}, {"formula": "Ag2Zn", "space_group": "P-62m", "share_of_atoms": 0.15, "formation_energy_eV_per_atom": -0.038, "structure_is_from": "Alexandria"}], "energy_above_that_mixture_meV_per_atom": 14}, "measured": ["Measured on Zn2AgAu (Fm-3m): volume 15.60 Å³/atom (diffraction)."], "structure": {"cell": {"a": 4.288, "c": 3.382}, "sites": [["Ag", "1a", 0, 0, 0], ["Au", "1c", 0.5, 0.5, 0], ["Zn", "2e", 0, 0.5, 0.5]], "relaxed_in": "r²SCAN", "before_relaxation": {"source": "a calculated one from the Alexandria database", "space_group": "Cmmm", "cell": {"a": 6.288, "b": 6.391, "c": 3.215}, "sites": [["Ag", "2a", 0, 0, 0], ["Au", "2b", 0.5, 0, 0], ["Zn", "4f", 0.25, 0.25, 0.5]]}}, "notes_on_the_results": {"notes": ["DFT reaches this structure both by itself and after a learned potential has taken the relaxation's first steps. No distortion of lower symmetry was looked for, except any that an order of spins or orbitals brings, so the crystal may be unstable against one.", "The crystal's relaxation began in space group Cmmm with 4 atoms in the primitive cell, and ended within 0.03 Å of the higher symmetry of space group P4/mmm.", "The crystal lies 19 meV per atom above another structure of this formula, a measured one (COD 2310025) in space group Fm-3m. That structure has a formation energy of −0.158 eV per atom and 15.6 Å³ per atom, and is listed with 4 atoms in its primitive cell. On its own mesh of k-points, that structure's gap is zero in r²SCAN.", "No lower state came from starting with parallel spins."]}, "run_times": {"relaxation_and_ground_state": ["The learned potential PET-MAD, first guess at the structure, which DFT may not use (4 atoms): 13 s on 4 vCPUs (AMD EPYC).", "r²SCAN single point, 5 runs (4 atoms): from 7 s (128 k-points, spin-polarised) to 11 s (448 k-points, spin-polarised, light settings) on 4 vCPUs (Intel Xeon), summing to 44 s.", "r²SCAN relaxation, 3 runs (4 atoms): from 9 s (250 k-points, 5 steps) to 26 s (600 k-points, 9 steps) on 4 vCPUs (Intel Xeon), summing to 49 s.", "r²SCAN relaxation (4 atoms, 3,380 k-points, 9 steps): 11 s on 16 vCPUs (AMD EPYC).", "r²SCAN single point with band energies (4 atoms, 686 k-points, bands at 312 k-points): 15 s on 4 vCPUs (Intel Xeon).", "r²SCAN single point with density of states (4 atoms, 2,662 k-points): 24 s on 4 vCPUs (Intel Xeon).", "r²SCAN+SOC single point with density of states (4 atoms, 2,662 k-points): 27 s on 16 vCPUs (Intel Xeon).", "Together these used 20 vCPU-minutes."]}}